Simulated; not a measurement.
{"formula": "NaBaAs2", "space_group": "Pnma", "property": "optical response and colour of a metal", "method": {"name": "r²SCAN+rVV10", "program": "dft", "known_error": "In our tests on 21 metals, its reflectance near 633 nm missed the measured one by 4 percentage points in the median, but by 19 to 28 in copper, TiN and AuAl₂, and in an earlier test by 38 in VN."}, "notes": ["The spectrum is that of independent particles, without local fields or spin–orbit coupling. The free electrons' damping isn't calculated, but taken as 0.1 eV. The transitions between bands are smeared by 0.1 eV, and their lifetimes, which would smooth peaks and dips, are left out.", "A reflectance is a flat surface's at normal incidence, and the colour is that of its mirror reflection in daylight. They and ε are means over polarisations. The film is free-standing and has that mean ε, and the sunlight is AM1.5G. The sphere is far smaller than the wavelength, and a value for a range is a mean over photon energy. The dip is the lowest clear local minimum from 390 to 750 nm, and its place is only rough.", "The lowest plasmon is taken as the first energy at which ε₁ rises through zero with an ε₂ under 2, or under 5 if that zero is sharp. The strongest peak of energy loss can lie far higher."], "caution": "Some of these results are doubtful; see the notes after them.", "structure": {"cell": {"a": 8.555, "b": 4.628, "c": 11.264}, "sites": [["Na", "4c", 0.0049, 0.25, 0.1111], ["Ba", "4c", 0.1214, 0.25, 0.6298], ["As", "4c", 0.1791, 0.25, 0.3311], ["As", "4c", 0.2345, 0.25, 0.9147]], "relaxed_in": "r²SCAN+rVV10", "starting_structure": "a calculated one from the Alexandria database"}, "values": {"unscreened_plasma_energy_of_free_electrons_eV": 3.81, "least_unscreened_plasma_energy_over_polarisations_eV": 0.72, "polarisation_of_plasmon_and_onset": "along b", "lowest_plasmon_eV": 1.94, "interband_onset_eV": null, "width_of_clear_window_above_plasmon_eV": 0.0, "reflectance_percent": {"450 nm": 35, "550 nm": 30, "633 nm": 25, "650 nm": 27}, "permittivity_at_633_nm": {"ε1": 5.7, "ε2": 2.6}, "dip_in_reflectance": {"wavelength_nm": 620, "reflectance_percent": 24}, "interband_ε2": {"0.5 eV": 2.5, "0.75 eV": 1.9, "1 eV": 1.9, "1.25 eV": 3.5, "1.5 eV": 3.4, "2 eV": 2.4, "3 eV": 11, "5 eV": 7.7}, "colour_CIELAB": {"L*": 60, "a*": 0, "b*": -9, "C*": 9}, "sunlight_absorbed_by_an_opaque_piece_percent": 63, "daylight_through_a_10_nm_film_percent": 61, "width_of_hyperbolic_range_eV": 1.24, "absorption_of_a_small_sphere_in_water_um2_per_um3": {"400 to 700 nm": 10, "700 to 1350 nm": 5.9}, "mean_interband_ε2_from_800_to_2500_nm": 2.6}, "ground_state": {"method": "r²SCAN+rVV10", "program": "dft", "energy_above_hull_meV_per_atom": 42, "magnetic_order": "none"}, "notes_on_the_results": {"notes": ["The free electrons' plasma energy is 3.81 eV (0.7 along a, 6.5 along b and 0.9 along c). The plasmon is given for light polarised along b, where the crystal conducts best. With the transitions between bands, the lowest plasmon lies at 1.94 eV, where that polarisation's ε₁ rises through zero and ε₂, with the free electrons' part, is 3.8. With such a loss a zero counts only if its width is under a fifth of its energy, and this one's width is 0.30 eV, which depends on the assumed damping. By axis, the lowest plasmons are: none under 8 eV (a zero at 0.27 eV is too damped) along a, 1.94 eV along b and none under 8 eV (a zero at 0.35 eV is too damped) along c.", "Up to 8 eV, the mean ε₂ of the transitions between bands has local peaks of 3.7 at 1.4 eV and 11 at 3.0 eV. For light polarised along b, the ε₂ of the transitions between bands is already over 1 at 0.3 eV, the lowest energy that is looked at, so no onset is given. It is over 1 at the plasmon, so no clear window, in which it would stay under 1, opens there.", "At 633 nm, depending on the polarisation, it reflects 23% along a, 25% along b and 26% along c, a contrast of 3 points.", "Between 0.5 and 5 eV, a small sphere of it in water absorbs with its most prominent peak at 1.84 eV, where its cross-section for each volume is 16 μm² per μm³ and ε is −2.4 + 4.4i for the polarisation that absorbs most. By 5 eV that cross-section has risen further, to 60. The sphere's plasmon needs ε₁ near −3.5 and a small ε₂.", "From 0.33 eV to 1.57 eV the crystal is hyperbolic: ε₁ is negative for one polarisation and positive for another, and in both larger in size than ε₂. The loss matters least at 0.81 eV, where ε is 9.1 + 1.8i along a, −53 + 11i along b and 6.1 + 1.0i along c. Its lower end is set by the positive ε₁, and just beyond it ε is 2.6 + 3.1i along a. Its upper end is set by the negative ε₁, and just beyond it ε is −6.0 + 6.0i along b.", "Its free electrons move almost only along one direction. Such a metal often opens a gap by a Peierls distortion, which needs a larger cell or less symmetry than the relaxation allows."]}, "run_times": {"this_property": ["r²SCAN+rVV10 single point with independent-particle optics (16 atoms, 144 k-points, 72-point k-mesh for the optics, 242 bands, k·p interpolation between the k-points): 86 s on 16 vCPUs (Intel Xeon)."]}}